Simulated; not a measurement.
{"formula": "ZnS", "space_group": "P3m1", "property": "refractive index and optical absorption", "method": {"name": "r²SCAN by independent particles, moved to HSE06's gap, without excitons, local fields, phonons or spin–orbit coupling", "program": "dft", "known_error": "In our tests on 54 crystals with direct gaps over 1.2 eV, it missed the refractive index measured below the gap by 3% on average, while Abbe numbers were about a quarter too high, and absorption near the edge was often only half the measured."}, "notes": ["The onsets share the error of HSE06's gap. In our tests on 150 semiconductors to which it gave 1 to 4 eV, HSE06 missed the measured gap by 0.3 eV on average, and was up to about 1 eV too narrow in ionic ones.", "The remaining notes are on the crystal's structure and ground state.", "The gap in r²SCAN is typically 20 to 30% too narrow, by our tests."], "values": {"refractive_index_at_long_wavelengths": 2.28, "electronic_permittivity": 5.21, "refractive_index_at_589_nm": 2.37, "birefringence_at_long_wavelengths": 0.003, "birefringence_at_589_nm": 0.004, "abbe_number": 20, "onset_of_direct_absorption_at_1_per_μm_eV": 3.41, "onset_above_band_gap_eV": 0.03, "onset_of_direct_absorption_at_10_per_μm_eV": 4.59, "direct_absorption_at_589_nm_per_μm": 0, "efficiency_of_an_ideal_solar_cell_0.5_μm_thick_by_direct_absorption_percent": 1.6}, "measured": ["Measured on ZnS (phase not stated): electronic permittivity 5.14 (298 K).", "Measured on ZnS (cubic, F-43m): electronic permittivity 5.13.", "Measured on ZnS (phase not stated): electronic permittivity 5.1.", "Measured on ZnS (cubic): refractive index 2.368 (wavelength not clearly stated).", "Measured on ZnS (β, F-43m): refractive index 2.36 (single crystal, at 600 nm).", "Measured on ZnS (phase not stated): refractive index 2.3 (at 1000 nm).", "Measured on ZnS (wurtzite, P63mc): size of the birefringence 0.02.", "Measured on ZnS (wurtzite, P63mc): size of the birefringence 0.004 (single crystal, at 1400 nm)."], "structure": {"cell": {"a": 3.811, "c": 68.496}, "sites": [["Zn", "1a", 0, 0, 0], ["Zn", "1a", 0, 0, 0.091], ["Zn", "1a", 0, 0, 0.2273], ["Zn", "1a", 0, 0, 0.3637], ["Zn", "1a", 0, 0, 0.4547], ["Zn", "1a", 0, 0, 0.591], ["Zn", "1a", 0, 0, 0.7273], ["Zn", "1a", 0, 0, 0.8637], ["Zn", "1b", "1/3", "2/3", 0.0455], ["Zn", "1b", "1/3", "2/3", 0.1818], ["Zn", "1b", "1/3", "2/3", 0.2728], ["Zn", "1b", "1/3", "2/3", 0.4092], ["Zn", "1b", "1/3", "2/3", 0.5455], ["Zn", "1b", "1/3", "2/3", 0.6818], ["Zn", "1b", "1/3", "2/3", 0.7728], ["Zn", "1b", "1/3", "2/3", 0.9091], ["Zn", "1c", "2/3", "1/3", 0.1364], ["Zn", "1c", "2/3", "1/3", 0.3183], ["Zn", "1c", "2/3", "1/3", 0.5001], ["Zn", "1c", "2/3", "1/3", 0.6364], ["Zn", "1c", "2/3", "1/3", 0.8183], ["Zn", "1c", "2/3", "1/3", 0.9546], ["S", "1a", 0, 0, 0.0341], ["S", "1a", 0, 0, 0.1251], ["S", "1a", 0, 0, 0.2615], ["S", "1a", 0, 0, 0.3978], ["S", "1a", 0, 0, 0.4887], ["S", "1a", 0, 0, 0.625], ["S", "1a", 0, 0, 0.7615], ["S", "1a", 0, 0, 0.8978], ["S", "1b", "1/3", "2/3", 0.0796], ["S", "1b", "1/3", "2/3", 0.2159], ["S", "1b", "1/3", "2/3", 0.3069], ["S", "1b", "1/3", "2/3", 0.4433], ["S", "1b", "1/3", "2/3", 0.5796], ["S", "1b", "1/3", "2/3", 0.7159], ["S", "1b", "1/3", "2/3", 0.8069], ["S", "1b", "1/3", "2/3", 0.9432], ["S", "1c", "2/3", "1/3", 0.1705], ["S", "1c", "2/3", "1/3", 0.3523], ["S", "1c", "2/3", "1/3", 0.5342], ["S", "1c", "2/3", "1/3", 0.6705], ["S", "1c", "2/3", "1/3", 0.8524], ["S", "1c", "2/3", "1/3", 0.9886]], "relaxed_in": "r²SCAN", "starting_structure": "a calculated one from the Materials Project"}, "ground_state": {"method": "r²SCAN", "program": "dft", "energy_above_hull_meV_per_atom": 0, "magnetic_order": "none"}, "notes_on_the_results": {"notes": ["Every transition is moved up by 0.67 eV, which makes the least direct gap 3.39 eV, as in HSE06. That is also its band gap.", "The transition across r²SCAN's least direct gap, at Γ, is allowed: its Kane energy 2|p|²/m is 11.09 eV, as a mean over polarisations. That is summed over the 7 transitions within about 0.03 eV of the lowest.", "The polarisations' onsets lie close together: their spread, from where one reaches 1 per μm to where all do, is 0.01 eV.", "Up to 10 eV, the mean ε₂, smoothed by 0.1 eV, has peaks of 15 at 7.1 eV and 8.9 at 8.8 eV."]}, "run_times": {"this_property": ["HSE06 single point with band energies (44 atoms, 25 k-points, bands at 1 k-point): 51 s on 32 vCPUs (AMD EPYC).", "r²SCAN single point with independent-particle optics (44 atoms, 64 k-points, 364 bands, k·p interpolation between the k-points): 52 s on 16 vCPUs (AMD EPYC).", "r²SCAN single point with independent-particle optics (44 atoms, 64 k-points, 1 k-point for the optics, 78 empty bands): 28 s on 16 vCPUs (AMD EPYC).", "Together these used 49 vCPU-minutes."]}}